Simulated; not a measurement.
{"formula": "Ba5SrO6", "space_group": "C2/m", "property": "point defect", "of": {"defect": "La on Sr's site"}, "method": {"name": "r²SCAN supercell at one k-point, searched from several starting structures in PBEsol, corrected for its size, and set against HSE06's band edges", "program": "VASP 6.6.1, with our DFT code for the band edges and the permittivity, and pydefect 0.10.1 for the correction", "known_error": "Twenty donors' levels were 0.15 eV from measured ones on average, but the seven deeper than 0.1 eV were 0.4 off and the worst 1.4; formation energies were 0.5 eV off for Schottky and Frenkel pairs, nearly all in halides, and a like calculation of neutral oxygen vacancies was 0.8 eV off."}, "notes": ["Charges from +1 to −1 were calculated, in a supercell of 48 atoms whose images lie 10.3 Å apart. There, at one mean-value k-point, away from Γ, VASP relaxed nine defect structures with PBEsol, and then, with r²SCAN, the best at each charge that the defect held. A relaxation stops, often at its first step in the second functional, once it is predicted to gain under 4 meV more in the first or 8 meV in the second, and that gain is counted. One that runs out of steps may have up to 50 meV left. The size correction (after Kumagai and Oba) uses a static permittivity of 47 to 50 by axis.", "O₂ is taken as no richer than at 1000 K and 1 bar, and all else is at 0 K.", "The remaining notes are on the crystal's structure and ground state.", "The gap in r²SCAN is typically 20 to 30% too narrow, by our tests."], "caution": "Some of these results are doubtful; see the notes after them.", "values": {"host_band_gap_eV": 3.48, "stable_charges": [1, 0], "transition_levels": [{"charges": "+1/0", "above_valence_band_eV": 3.48, "below_conduction_band_eV": 0.0, "kind": "shallow donor"}], "formation_energy_with_fermi_level_at_valence_band_top_eV": {"+1": -3.61, "0": -0.13}, "formation_energy_with_fermi_level_in_mid_gap_eV": -1.87, "growth_for_these_energies": {"favours_the_defect": "most", "chemical_potentials_from_elements_at_0_K_eV": {"La": -1.06, "Sr": -0.49}, "in_equilibrium_with": ["the phases into which the crystal would decompose, in its place", "solid BaO from the Materials Project", "solid SrO from the Materials Project", "solid Ba₂O from our own calculations", "solid BaLa₂O₄ from the Materials Project"]}}, "structure": {"cell": {"a": 6.717, "b": 11.636, "c": 6.706, "beta": 109.49}, "sites": [["Ba", "2a", 0, 0, 0], ["Ba", "4g", 0, 0.3355, 0], ["Ba", "4h", 0, 0.1672, 0.5], ["Sr", "2d", 0, 0.5, 0.5], ["O", "4i", 0.2611, 0, 0.7452], ["O", "8j", 0.2415, 0.3398, 0.7439]], "relaxed_in": "r²SCAN", "starting_structure": "a calculated one from the Alexandria database"}, "ground_state": {"method": "r²SCAN", "program": "our DFT code", "energy_above_hull_meV_per_atom": 13, "magnetic_order": "none"}, "notes_on_the_results": {"notes": ["Its formation energy is below zero at every Fermi level, so either the crystal takes up this defect in bulk, or a competing phase that would limit it isn't listed.", "Aligned by the mean electrostatic potential, HSE06's valence-band top lies 0.73 eV below r²SCAN's, and its conduction-band bottom 0.30 eV above r²SCAN's, whose gap is 2.45 eV with the supercell's settings. Unless it is said below, a deep level stays put while those edges move, so its depth changes by that edge's shift.", "The level (+1/0) is shallow: no deeper state of its electron was found by a search that began in PBEsol, and a hydrogen-like model with a calculated band mass of 0.48 free-electron masses binds it by under 0.01 eV.", "At a charge of +1, it has 6 O at 2.50 Å, where Sr had 6 O at 2.65 Å.", "These energies put the crystal 13 meV per atom above its competing phases of other formulas, which is within the functional's error, so it is taken as level with them, which narrows the chemical potentials' range or fixes them.", "Where La has a partly filled d or f shell, its levels are less sure, since r²SCAN misplaces such a shell. At a charge of −1 the extra electrons spread widely from each of the search's usual starting structures that settled in PBEsol, whose conduction band lies too low. So three distorted starting structures were relaxed again at a k-point where that band lies 0.42 eV higher. None gave a settled structure with those electrons localised in the gap. A DX centre isn't ruled out.", "Only the nearest neighbours are listed, so longer bonds may be left out. HSE06 often makes so wide a gap too narrow, by a few tenths of an eV or, in the widest, by over 2 eV, so levels may lie further from one edge or both than is given, and one just inside the true gap may be missed. The edges' error also passes into the formation energies of charged states, and of those with a shallow or localised carrier."]}, "run_times": {"this_property": ["Our DFT code, r²SCAN single point (12 atoms, 36 k-points): 8 s on 4 vCPUs (Intel Xeon 6975P-C).", "Our DFT code, HSE06 single point with band energies (12 atoms, 36 k-points, bands at 1 k-point): 40 s on 16 vCPUs (AMD EPYC).", "Our DFT code, r²SCAN single point with band energies (12 atoms, 100 k-points, bands at 4 k-points): 15 s on 4 vCPUs (Intel Xeon Platinum 8124M).", "Our DFT code, r²SCAN DFPT Γ-point phonons, permittivity and Born charges with their ground state (12 atoms, 4×4×4 k-mesh, further k-points of its own for the field's response): 95 s on 4 vCPUs (Intel Xeon 6975P-C).", "pydefect, finite-size charge corrections, 8 runs: 2 s each on 4 vCPUs (AMD EPYC), summing to 16 s.", "Its runs, timed or not, include those on the perfect crystal, and any on an element, but not those behind its hull of competing phases."]}}